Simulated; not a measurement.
{"formula": "CaRhGe3", "space_group": "I4mm", "property": "optical response and colour of a metal", "method": {"name": "r²SCAN", "program": "dft", "known_error": "In our tests on 21 metals, its reflectance near 633 nm missed the measured one by 4 percentage points in the median, but by 19 to 28 in copper, TiN and AuAl₂, and in an earlier test by 38 in VN."}, "notes": ["The spectrum is that of independent particles, without local fields or spin–orbit coupling. The free electrons' damping isn't calculated, but taken as 0.1 eV. The transitions between bands are smeared by 0.1 eV, and their lifetimes, which would smooth peaks and dips, are left out.", "A reflectance is a flat surface's at normal incidence, and the colour is that of its mirror reflection in daylight. They and ε are means over polarisations. The film is free-standing and has that mean ε, and the sunlight is AM1.5G. The sphere is far smaller than the wavelength, and a value for a range is a mean over photon energy. The dip is the lowest clear local minimum from 390 to 750 nm, and its place is only rough.", "The lowest plasmon is taken as the first energy at which ε₁ rises through zero with an ε₂ under 2, or under 5 if that zero is sharp. The strongest peak of energy loss can lie far higher. Over 8 eV ε₁ often grazes zero, so the plasmon can be many eV wide, and another zero could have counted. Its energy hasn't been tested against measurement."], "values": {"unscreened_plasma_energy_of_free_electrons_eV": 4.37, "least_unscreened_plasma_energy_over_polarisations_eV": 4.08, "polarisation_of_plasmon_and_onset": "along c", "lowest_plasmon_eV": 15.9, "interband_onset_eV": null, "reflectance_percent": {"450 nm": 49, "550 nm": 46, "633 nm": 63, "650 nm": 66}, "permittivity_at_633_nm": {"ε1": -7.9, "ε2": 11}, "dip_in_reflectance": {"wavelength_nm": 520, "reflectance_percent": 45}, "interband_ε2": {"0.5 eV": 53, "0.75 eV": 47, "1 eV": 46, "1.25 eV": 57, "1.5 eV": 30, "2 eV": 11, "3 eV": 16, "5 eV": 7.6}, "plasmonic_quality_−ε1/ε2_at_633_nm": 0.7, "colour_CIELAB": {"L*": 76, "a*": 11, "b*": 1, "C*": 11}, "sunlight_absorbed_by_an_opaque_piece_percent": 38, "daylight_through_a_10_nm_film_percent": 36, "width_of_hyperbolic_range_eV": 0.0, "absorption_of_a_small_sphere_in_water_um2_per_um3": {"400 to 700 nm": 17, "700 to 1350 nm": 3.8}, "mean_interband_ε2_from_800_to_2500_nm": 47}, "structure": {"cell": {"a": 4.38, "c": 10.051}, "sites": [["Ca", "2a", 0, 0, 0], ["Rh", "2a", 0, 0, 0.3514], ["Ge", "2a", 0, 0, 0.5878], ["Ge", "4b", 0, 0.5, 0.2451]], "relaxed_in": "r²SCAN", "starting_structure": "a guess, made by putting other elements into another crystal's structure, and relaxing or resizing it with learned potentials"}, "ground_state": {"method": "r²SCAN", "program": "dft", "energy_above_hull_meV_per_atom": 37, "magnetic_order": "none"}, "notes_on_the_results": {"notes": ["The free electrons' plasma energy is 4.37 eV (4.1 across c and 4.9 along c). The plasmon is given for light polarised along c, where the crystal conducts best. That polarisation's ε₁ first rises through zero at 1.97 eV, but with an ε₂ of 13 that is too damped to count as a plasmon. The lowest zero that is sharp, or has little loss, is the plasmon at 15.90 eV.", "Up to 8 eV, the mean ε₂ of the transitions between bands has local peaks of 57 at 1.2 eV and 17 at 2.9 eV. For light polarised along c, the ε₂ of the transitions between bands is already over 1 at 0.3 eV, the lowest energy that is looked at, so no onset is given. A clear window, in which it stays under 1 just above the plasmon, is looked for only where the plasmon lies under 5 eV.", "At 633 nm, by axis, ε is −12 + 11i across c and −0.35 + 13i along c. Depending on the polarisation, it reflects 71% across c and 47% along c, a contrast of 24 points.", "Between 0.5 and 5 eV, a small sphere of it in water absorbs with its most prominent peak at 2.20 eV, where its cross-section for each volume is 21 μm² per μm³ and ε is −3.8 + 9.6i for the polarisation that absorbs most. By 5 eV that cross-section has risen further, to 68. The sphere's plasmon needs ε₁ near −3.5 and a small ε₂.", "From 0.72 eV to 1.19 eV, ε₁ is negative for one polarisation and positive for another, and that is the widest of several such stretches. But to count as hyperbolic it has to be larger in size than ε₂ in both, and no such range is 0.05 eV wide. Within that stretch it comes nearest at 0.94 eV, where ε is 6.3 + 56i across c and −3.6 + 31i along c."]}, "run_times": {"this_property": ["r²SCAN single point with independent-particle optics (5 atoms, 600 k-points, 74 bands, k·p interpolation between the k-points): 53 s on 4 vCPUs (AMD EPYC)."]}}